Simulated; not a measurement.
{"formula": "C2H9N5O7", "space_group": "P-1", "property": "Bader charges", "method": {"name": "r²SCAN+rVV10, with Bader's analysis of the density", "program": "our DFT code", "known_error": "In our tests on over 100 crystals, our DFT code's and VASP's mean charges of an element differed by 0.01 e in the median, and by about 0.3 e at most, in perchlorates, where our DFT code's match a calculation with all the electrons."}, "notes": ["Sites are numbered by element in the order of the structure's list, and are given only where an element's atoms differ by 0.05 e or more.", "A Bader charge is not an oxidation state: in a salt it's usually smaller, and in an alloy it also counts how the atoms share the space.", "Our own script averages the atoms' charges, and gives any maximum of the density on a bond between two like atoms of a non-metal or metalloid to those atoms.", "The remaining notes are on the crystal's structure and ground state.", "In a crystal of molecules, the gap in r²SCAN+rVV10 was typically 35 to 45% narrower than by G₀W₀ in our tests."], "values": {"mean_charges_e": {"C": 0.76, "H": 0.49, "O": -0.64, "N": -0.29}, "charges_of_unlike_sites_e": {"C1": 0.8, "C2": 0.72, "H1": 0.15, "H2": 0.52, "H3": 0.49, "H4": 0.48, "H5": 0.65, "H6": 0.49, "H7": 0.46, "H8": 0.64, "H9": 0.53, "O1": -0.76, "O2": -0.54, "O3": -0.8, "O4": -0.54, "O5": -0.52, "O6": -0.77, "O7": -0.56, "N1": -0.62, "N2": 0.24, "N3": 0.2, "N4": -0.66, "N5": -0.61}, "mean_basin_volumes_Å3": {"C": 7.7, "H": 2.6, "O": 14.4, "N": 9.5}}, "structure": {"cell": {"a": 3.586, "b": 8.983, "c": 12.519, "alpha": 109.01, "beta": 96.31, "gamma": 96.78}, "sites": [["C", "2i", 0.0566, 0.313, 0.1879], ["C", "2i", 0.1114, 0.2852, 0.0715], ["H", "2i", 0.0275, 0.8302, 0.989], ["H", "2i", 0.1499, 0.7936, 0.4861], ["H", "2i", 0.1494, 0.3146, 0.4611], ["H", "2i", 0.1833, 0.7726, 0.1857], ["H", "2i", 0.2097, 0.0299, 0.4166], ["H", "2i", 0.2391, 0.3302, 0.5994], ["H", "2i", 0.3166, 0.9662, 0.2132], ["H", "2i", 0.4431, 0.4247, 0.9091], ["H", "2i", 0.4274, 0.1227, 0.7152], ["O", "2i", 0.0488, 0.9067, 0.3306], ["O", "2i", 0.1826, 0.4699, 0.3799], ["O", "2i", 0.3006, 0.3286, 0.9194], ["O", "2i", 0.2713, 0.9395, 0.8729], ["O", "2i", 0.2972, 0.7883, 0.7001], ["O", "2i", 0.3589, 0.133, 0.4952], ["O", "2i", 0.4209, 0.5561, 0.2551], ["N", "2i", 0.1335, 0.2537, 0.5177], ["N", "2i", 0.1773, 0.8091, 0.7922], ["N", "2i", 0.2194, 0.45, 0.2786], ["N", "2i", 0.3026, 0.3859, 0.0371], ["N", "2i", 0.2939, 0.8789, 0.2494]], "relaxed_in": "r²SCAN+rVV10", "starting_structure": "a measured one from the Crystallography Open Database"}, "ground_state": {"method": "r²SCAN+rVV10", "program": "our DFT code", "energy_above_hull_meV_per_atom": 591, "magnetic_order": "none"}, "notes_on_the_results": {"notes": ["The remaining notes are on the crystal's structure and ground state.", "Its volume ends 5% smaller than in the measured structure from which it began. The calculation leaves out thermal and zero-point expansion."]}, "run_times": {"this_property": ["Our DFT code, r²SCAN+rVV10 single point with Bader charges (46 atoms, 132 k-points): 28 s on 16 vCPUs (AMD EPYC)."]}}